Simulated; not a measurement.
{"formula": "LiYF4", "space_group": "I4_1/a", "property": "the optical frequencies, with the atoms that move in each", "method": {"name": "lattice dynamics at Γ, starting from the crystal as relaxed in revPBE", "program": "our DFT code", "run_in": "revPBE", "as_run": ["Our DFT code calculated the vibrations at Γ by perturbation theory in revPBE, for the relaxed crystal."], "in_general": "The harmonic frequencies at the zone centre of the primitive cell are calculated in the ground state's own method and magnetic order, for a metal or an insulator. They leave out the longitudinal shift, anharmonicity and the rest of the zone, so they can't show that a crystal is stable. Against 15 or more crystals' measurements, r²SCAN's and HSE06's highest frequency was typically 2 or 3% off, more if soft. Our DFT code gives the force constants, or VASP the forces on displaced atoms, from which our own scripts take them. The scripts impose the crystal's symmetry and the acoustic sum rule, and find the modes."}, "notes": ["Our DFT code calculated the vibrations at Γ by perturbation theory in revPBE, for the relaxed crystal."], "values": {"lowest_optical_vibration_at_Γ_in_cm⁻¹": 143, "highest_vibration_at_Γ_without_the_longitudinal_shift_in_cm⁻¹": 418}, "structure": {"origin_choice": 2, "cell": {"a": 5.303, "c": 10.934}, "sites": [["Li", "4a", 0, 0.25, 0.125], ["Y", "4b", 0, 0.25, 0.625], ["F", "16f", 0.1678, 0.0345, 0.7947]], "relaxed_in": "revPBE", "starting_structure": "a measured one from the Crystallography Open Database"}, "notes_on_the_results": {"notes": ["Optical vibrations at Γ in cm⁻¹, each with the element that has the largest share of its kinetic energy: 143 (×2, 87% F), 145 (100% F), 151 (×2, 62% F), 165 (50% F), 179 (×2, 56% Y), 194 (81% F), 214 (48% F), 217 (100% F), 220 (100% F), 229 (50% Y), 251 (×2, 83% F), 284 (×2, 98% F), 285 (70% F), 294 (×2, 79% F), 296 (68% Li), 327 (100% F), 334 (94% F), 345 (96% F), 345 (×2, 58% F), 372 (×2, 91% Li), 391 (55% Li), 397 (×2, 56% Li), 399 (100% F), 418 (100% F). In a polar crystal these are the transverse frequencies.", "Each element's frequency in cm⁻¹, if one of its atoms moved in every primitive cell, all in step, with the other atoms held, as a root mean square over sites and directions: Li 343, Y 191 and F 273. The root mean square of all the frequencies at Γ, with the three acoustic ones as zero, is 275 cm⁻¹."]}, "run_times": {"this_calculation": ["Our DFT code, revPBE DFPT Γ-point phonons with their ground state (12 atoms, 75 k-points): 21 s on 16 vCPUs (AMD EPYC)."]}}